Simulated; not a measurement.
{"formula": "AgCoTeO6", "space_group": "Cc", "property": "band gap and magnetic moments under pressure", "method": {"name": "r²SCAN+U (U = 2.3 eV on Co), from cells of slightly less and more volume with the shape and atoms relaxed, at 0 K", "program": "dft", "known_error": "In our tests of r²SCAN on nine mostly stiff crystals without moments, the gap's dE/d ln V was on average 1.0 eV from the measured one and its dE/dP 7 meV per GPa, though a soft crystal's error per GPa can be many times that, and those tests say nothing of a magnet's slopes."}, "notes": ["The slopes leave out spin–orbit coupling, which can change them.", "The remaining notes are on the crystal's structure and ground state.", "r²SCAN+U can choose the wrong magnetic order, or give one to a crystal that really has none.", "With a U, an order of the d orbitals can distort a crystal far more than it really does."], "caution": "Some of these results are doubtful; see the notes after them.", "structure": {"cell": {"a": 4.976, "b": 8.765, "c": 9.585, "beta": 93.01}, "sites": [["Ag", "4a", 0, 0.0004, 0], ["Co", "4a", 0.0009, 0.3586, 0.2502], ["Te", "4a", 0.0005, 0.3043, 0.7495], ["O", "4a", 0.1445, 0.4757, 0.8567], ["O", "4a", 0.1844, 0.2194, 0.3566], ["O", "4a", 0.199, 0.1578, 0.8647], ["O", "4a", 0.3015, 0.3449, 0.1366], ["O", "4a", 0.3134, 0.2771, 0.641], ["O", "4a", 0.3555, 0.025, 0.142]], "relaxed_in": "r²SCAN+U (U = 2.3 eV on Co)", "starting_structure": "a calculated one from the Alexandria database"}, "values": {"gap_slope_with_pressure_meV_per_GPa": -8.3, "gap_slope_with_log_volume_eV": 0.85, "least_direct_gap_slope_with_log_volume_eV": 0.62, "log_moment_slope_with_log_volume": 0.47, "hydrostatic_bulk_modulus_GPa": 103}, "ground_state": {"method": "r²SCAN+U", "program": "dft", "energy_above_hull_meV_per_atom": 58, "band_gap_eV": 0.43, "band_gap_with_spin_orbit_eV": 0.41, "magnetic_order": "antiferromagnetic"}, "notes_on_the_results": {"notes": ["Those differ slightly, which adds to the error of any difference between the runs, and can by itself fail a check.", "With 2% less and more volume (steps of 0.02 in ln V), and the shape and atoms relaxed, in the same magnetic order, the pressure changes by +2.20 and −1.92 GPa, which is a bulk modulus of 103 GPa. Each 1% of volume changes a by 0.12%, b by 0.20% and c by 0.69%, and the angles too.", "The r²SCAN+U gap changes by −18 meV when squeezed and by +16 meV when stretched, so dE/d ln V is 0.85 eV and dE/dP is −8.3 meV per GPa.", "The least direct gap changes by −13 meV when squeezed and by +12 meV when stretched, so its dE/d ln V is 0.62 eV and its dE/dP is −6.0 meV per GPa.", "The integral of the spin density's size, which is 0.23 μB per atom, changes by −1.03% when squeezed and by +0.84% when stretched, so d ln m/d ln V is 0.47.", "A slope of under 1 eV in the volume is within the method's error, so even its sign is unsure.", "The remaining notes are on the crystal's structure and ground state.", "The crystal's structure is within 0.1 Å of space group C2/c.", "The crystal's relaxation began in space group P-31c with 18 atoms in the primitive cell, and didn't keep that symmetry.", "Against the structure on which the magnetic orders were first compared, the lowest one's relaxation strains the crystal by up to 2.9% and shifts atoms by up to 0.34 Å.", "The crystal has moments on Ag, which has no U, and in our tests on such compounds the gap in r²SCAN+U was typically a third of HSE06's."]}, "run_times": {"this_property": ["r²SCAN+U relaxation in a fixed cell, 6 runs (72 atoms, 56 k-points, spin-polarised): from 5.2 min (1 step) to 18 min (7 steps) on 16 vCPUs (AMD EPYC), summing to 79 min.", "r²SCAN+U relaxation in a fixed cell (72 atoms, 56 k-points, spin-polarised, 6 steps): 2.4 h on 16 vCPUs (AMD EPYC).", "r²SCAN+U single point, 2 runs (18 atoms, 180 k-points, spin-polarised): 49 to 53 s each on 16 vCPUs (AMD EPYC).", "r²SCAN+U single point with band energies, 3 runs (18 atoms, 180 k-points, bands at 97 k-points, spin-polarised): 49 to 57 s each on 16 vCPUs (AMD EPYC), summing to 2.7 min.", "Together these used 61 vCPU-hours."]}}